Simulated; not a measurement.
{"formula": "C14H10BrN3O3", "space_group": "P1", "property": "Bader charges", "method": {"name": "r²SCAN+rVV10, with Bader's analysis of the density", "program": "our DFT code", "known_error": "In our tests on over 100 crystals, our DFT code's and VASP's mean charges of an element differed by 0.01 e in the median, and by about 0.3 e at most, in perchlorates, where our DFT code's match a calculation with all the electrons."}, "notes": ["Sites are numbered by element in the order of the structure's list, and are given only where an element's atoms differ by 0.05 e or more.", "A Bader charge is not an oxidation state: in a salt it's usually smaller, and in an alloy it also counts how the atoms share the space.", "Our own script averages the atoms' charges, and gives any maximum of the density on a bond between two like atoms of a non-metal or metalloid to those atoms.", "The remaining notes are on the crystal's structure and ground state.", "In a crystal of molecules, the gap in r²SCAN+rVV10 was typically 35 to 45% narrower than by G₀W₀ in our tests."], "values": {"mean_charges_e": {"C": 0.16, "H": 0.14, "O": -0.75, "N": -0.44, "Br": -0.07}, "charges_of_unlike_sites_e": {"C1": -0.01, "C2": 1.5, "C3": 0.0, "C4": -0.02, "C5": -0.02, "C6": 0.02, "C7": -0.02, "C8": -0.12, "C9": 0.23, "C10": 0.68, "C11": 0.01, "C12": 0.02, "C13": -0.02, "C14": 0.02, "H1": 0.1, "H2": 0.07, "H3": 0.09, "H4": 0.08, "H5": 0.11, "H6": 0.12, "H7": 0.06, "H8": 0.52, "H9": 0.11, "H10": 0.1, "O1": -1.25, "O2": -0.49, "O3": -0.49, "N1": 0.36, "N2": -0.9, "N3": -0.77}, "mean_basin_volumes_Å3": {"C": 10.2, "H": 5.9, "O": 16.4, "N": 11.5, "Br": 37.0}}, "structure": {"cell": {"a": 4.822, "b": 6.566, "c": 10.397, "alpha": 94.95, "beta": 95.1, "gamma": 95.14}, "sites": [["C", "1a", 0, 0, 0], ["C", "1a", 0.0092, 0.2731, 0.1806], ["C", "1a", 0.0158, 0.2292, 0.6005], ["C", "1a", 0.0668, 0.9699, 0.4278], ["C", "1a", 0.1483, 0.1617, 0.4932], ["C", "1a", 0.5507, 0.7734, 0.0897], ["C", "1a", 0.6537, 0.9638, 0.1523], ["C", "1a", 0.6734, 0.701, 0.9812], ["C", "1a", 0.7262, 0.909, 0.5766], ["C", "1a", 0.7583, 0.6468, 0.3855], ["C", "1a", 0.8058, 0.1012, 0.6426], ["C", "1a", 0.8513, 0.8379, 0.4664], ["C", "1a", 0.8791, 0.078, 0.1087], ["C", "1a", 0.8962, 0.8118, 0.9346], ["H", "1a", 0.0781, 0.3801, 0.6506], ["H", "1a", 0.1614, 0.9191, 0.3414], ["H", "1a", 0.1773, 0.0878, 0.9675], ["H", "1a", 0.3123, 0.2617, 0.4596], ["H", "1a", 0.3805, 0.6817, 0.125], ["H", "1a", 0.5366, 0.591, 0.3743], ["H", "1a", 0.5612, 0.0211, 0.2378], ["H", "1a", 0.6211, 0.3507, 0.2286], ["H", "1a", 0.7032, 0.1467, 0.7272], ["H", "1a", 0.9909, 0.7519, 0.8503], ["O", "1a", 0.2609, 0.3272, 0.1827], ["O", "1a", 0.3764, 0.8586, 0.7121], ["O", "1a", 0.4741, 0.5968, 0.5894], ["N", "1a", 0.5103, 0.7798, 0.6294], ["N", "1a", 0.8338, 0.385, 0.246], ["N", "1a", 0.9394, 0.5544, 0.3251], ["Br", "1a", 0.5299, 0.4428, 0.8939]], "relaxed_in": "r²SCAN+rVV10", "starting_structure": "a measured one from the Crystallography Open Database"}, "ground_state": {"method": "r²SCAN+rVV10", "program": "our DFT code", "energy_above_hull_meV_per_atom": 401, "magnetic_order": "none"}, "notes_on_the_results": {"notes": ["The remaining notes are on the crystal's structure and ground state.", "Its volume ends 7% smaller than in the measured structure from which it began. The calculation leaves out thermal and zero-point expansion."]}, "run_times": {"this_property": ["Our DFT code, r²SCAN+rVV10 single point with Bader charges (31 atoms, 120 k-points): 21 s on 16 vCPUs (AMD EPYC)."]}}